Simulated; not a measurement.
{"formula": "Cu3MoO5(SO4)", "space_group": "Pnma", "property": "Bader charges", "method": {"name": "r²SCAN+U (U = 3 eV on Cu and 2.7 eV on Mo), with Bader's analysis of the density", "program": "our DFT code", "known_error": "In our tests on over 100 crystals, our DFT code's and VASP's mean charges of an element differed by 0.01 e in the median, and by about 0.3 e at most, in perchlorates, where our DFT code's match a calculation with all the electrons."}, "notes": ["Sites are numbered by element in the order of the structure's list, and are given only where an element's atoms differ by 0.05 e or more.", "A Bader charge is not an oxidation state: in a salt it's usually smaller, and in an alloy it also counts how the atoms share the space.", "Our own script averages the atoms' charges, and gives any maximum of the density on a bond between two like atoms of a non-metal or metalloid to those atoms.", "The remaining notes are on the crystal's structure and ground state.", "In our tests on ten oxides and oxychlorides of divalent Cu, the gap in r²SCAN with a U missed measured ones by 0.4 eV on average, and was from 1.0 too narrow to 0.4 too wide.", "r²SCAN+U can choose the wrong magnetic order, or give one to a crystal that really has none."], "caution": "The crystal's structure or ground state is in some doubt; see the notes after the results.", "values": {"mean_charges_e": {"Cu": 1.32, "Mo": 2.79, "S": 4.09, "O": -1.2}, "charges_of_unlike_sites_e": {"Cu1": 1.3, "Cu2": 1.3, "Cu3": 1.35, "O1": -1.04, "O2": -1.12, "O3": -0.97, "O4": -1.4, "O5": -1.39, "O6": -1.06, "O7": -1.39}, "mean_basin_volumes_Å3": {"Cu": 10.0, "Mo": 10.8, "S": 3.4, "O": 14.1}}, "structure": {"cell": {"a": 7.439, "b": 6.843, "c": 13.439}, "sites": [["Cu", "4a", 0, 0, 0], ["Cu", "4c", 0.1542, 0.25, 0.1657], ["Cu", "4c", 0.3298, 0.25, 0.9514], ["Mo", "4c", 0.2444, 0.25, 0.6953], ["S", "4c", 0.1714, 0.25, 0.4075], ["O", "4c", 0.0388, 0.25, 0.6308], ["O", "4c", 0.1052, 0.25, 0.0254], ["O", "4c", 0.1947, 0.25, 0.8217], ["O", "4c", 0.2354, 0.25, 0.3037], ["O", "4c", 0.4729, 0.25, 0.0866], ["O", "8d", 0.1331, 0.5337, 0.1639], ["O", "8d", 0.2426, 0.0746, 0.4591]], "relaxed_in": "r²SCAN+U (U = 3 eV on Cu and 2.7 eV on Mo)", "starting_structure": "a calculated one from the Materials Project"}, "ground_state": {"method": "r²SCAN+U", "program": "our DFT code", "energy_above_hull_meV_per_atom": 0, "magnetic_order": "antiferromagnetic", "kind_of_order_is_decided_in_this_method": false}, "notes_on_the_results": {"notes": ["The remaining notes are on the crystal's structure and ground state.", "The magnetic order is undecided, since the lowest states are too close to rank with confidence."]}, "run_times": {"this_property": ["Our DFT code, r²SCAN+U single point with Bader charges (56 atoms, 72 k-points, spin-polarised): 6.0 min on 16 vCPUs (AMD EPYC)."]}}